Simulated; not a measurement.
{"formula": "ZrCoRuAl", "space_group": "F-43m", "property": "band gap", "method": {"name": "HSE06, without phonons or spin–orbit coupling", "program": "dft", "known_error": "In our tests on 44 magnetic insulators of 3d metals, HSE06 missed the measured gap, mostly an edge of absorption, by 0.7 eV on average, and was usually too wide."}, "notes": ["Whether the gap is direct is judged in the zone of the magnetic cell, which is twice as large as the crystal's primitive cell and folds its bands.", "HSE06 can open a false gap in a magnetic chalcogenide, pnictide or intermetallic compound of V, Cr, Fe, Co or Ni that is really a metal, or make a real gap far too wide: in one of our tests three times the measured one.", "The remaining notes are on the crystal's structure and ground state.", "r²SCAN puts the magnetic metals Cr, Fe and Co too low in energy beside many of their compounds, so one that has been made can seem unstable, most of all where that element is among its competing phases.", "r²SCAN can choose the wrong magnetic order, or give one to a crystal that really has none."], "caution": "Some of these results are doubtful; see the notes after them.", "structure": {"cell": {"a": 6.148}, "sites": [["Zr", "4a", 0, 0, 0], ["Co", "4c", 0.25, 0.25, 0.25], ["Ru", "4d", 0.75, 0.75, 0.75], ["Al", "4b", 0.5, 0.5, 0.5]], "relaxed_in": "r²SCAN", "starting_structure": "a calculated one from the Open Quantum Materials Database"}, "values": {"band_gap_eV": 0.45, "gap_type": "indirect", "least_direct_gap_eV": 0.9, "sizes_of_the_largest_moments_within_atomic_spheres_μB": {"Co": 1.43}}, "ground_state": {"method": "r²SCAN", "program": "dft", "energy_above_hull_meV_per_atom": 22, "band_gap_eV": 0.07, "magnetic_order": "antiferromagnetic", "kind_of_order_is_decided_in_this_method": false}, "notes_on_the_results": {"notes": ["The moments change markedly in HSE06: one on Co is 1.43 μB, against 0.49 μB in r²SCAN.", "The remaining notes are on the crystal's structure and ground state.", "The magnetic order is undecided, since the lowest states are too close to rank with confidence. Only some starts reach its moments, and DFT often gives such a metal moments that the real one lacks, so this one's may not be real.", "Calculated moments can open a gap as narrow as this crystal's in one that is really a metal, as r²SCAN's do in TaSe₂, though a real gap may also be wider."]}, "run_times": {"this_property": ["HSE06 single point, 2 runs (8 atoms, 64 k-points, spin-polarised): 13 to 17 s each on 16 vCPUs (AMD EPYC).", "HSE06 single point with band energies, 2 runs (8 atoms, 64 k-points, spin-polarised): 19 s (bands at 1 k-point) and 23 s (bands at 6 k-points) on 16 vCPUs (AMD EPYC).", "Together these used 19 vCPU-minutes."]}}